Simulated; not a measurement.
{"formula": "LaBiCu2O2Se2", "space_group": "P4mm", "property": "point defect", "of": {"defect": "Sn on Bi's site"}, "method": {"name": "r²SCAN supercell at one k-point, searched from several starting structures in PBEsol, corrected for its size, and set against HSE06's band edges", "program": "VASP 6.6.1, with our DFT code for the band edges and the permittivity, and pydefect 0.10.1 for the correction"}, "notes": ["Charges from +1 to −1 were calculated, in a supercell of 64 atoms whose images lie 11.3 Å apart. There, at one mean-value k-point, away from Γ, VASP relaxed eight defect structures with PBEsol, and then, with r²SCAN, the best at each charge that the defect held. A relaxation stops, often at its first step in the second functional, once it is predicted to gain under 4 meV more in the first or 8 meV in the second, and that gain is counted. One that runs out of steps may have up to 50 meV left. The size correction (after Kumagai and Oba) uses a static permittivity of 23 to 63 by axis, from our DFT code's perturbation theory with r²SCAN. That functional gives this crystal a direct gap of only 0.48 eV, so the permittivity is a rough one, from a coarse k-mesh that avoids the points of high symmetry.", "O₂ is taken as no richer than at 1000 K and 1 bar, and all else is at 0 K.", "Only the nearest neighbours are listed, so longer bonds may be left out.", "The remaining notes are on the crystal's structure and ground state.", "r²SCAN binds monovalent Cu in oxides too weakly against divalent Cu and the metal, by about 0.1 eV for each Cu atom in our test against measurement. So it makes Cu₂O unstable against CuO and Cu, though the real one is stable.", "The ground state's two gaps alone don't show whether spin–orbit coupling has inverted the bands.", "r²SCAN puts Cu's and Ag's filled d levels too high, so such a compound's gap is typically 0.6 to 1.1 eV too narrow, and can close.", "With spin–orbit coupling a gap in r²SCAN is usually too narrow, unless the bands are inverted, so it needn't be nearer the real one than the gap without."], "caution": "Some of these results are doubtful; see the notes after them.", "structure": {"cell": {"a": 3.994, "c": 8.902}, "sites": [["La", "1a", 0, 0, 0], ["Bi", "1b", 0.5, 0.5, 0.2795], ["Cu", "2c", 0.5, 0, 0.6483], ["O", "2c", 0.5, 0, 0.1498], ["Se", "1a", 0, 0, 0.4843], ["Se", "1b", 0.5, 0.5, 0.8223]], "relaxed_in": "r²SCAN", "starting_structure": "a calculated one from the Open Quantum Materials Database"}, "values": {"host_band_gap_eV": 1.01, "stable_charges": [0, -1], "transition_levels": [{"charges": "0/-1", "above_valence_band_eV": 0.01, "below_conduction_band_eV": 1.0, "kind": "shallow acceptor"}], "formation_energy_with_fermi_level_at_valence_band_top_eV": {"0": 2.24, "-1": 2.25}, "formation_energy_with_fermi_level_in_mid_gap_eV": 1.74, "growth_for_these_energies": {"favours_the_defect": "most", "chemical_potentials_from_elements_at_0_K_eV": {"Sn": -1.92, "Bi": -0.36}, "in_equilibrium_with": ["the phases into which the crystal would decompose, in its place", "elemental Cu", "solid BiCuOSe from the Materials Project", "solid LaCuOSe from the Materials Project", "solid Bi₂Se₃ from the Materials Project", "solid Cu₃Se₂ from the Materials Project", "solid La₂Sn₂O₇ from the Materials Project"]}}, "ground_state": {"method": "r²SCAN", "program": "our DFT code", "energy_above_hull_meV_per_atom": 8, "magnetic_order": "none"}, "notes_on_the_results": {"notes": ["Aligned by the mean electrostatic potential, HSE06's valence-band top lies 0.57 eV below r²SCAN's, and its conduction-band bottom 0.03 eV above r²SCAN's, whose gap is 0.41 eV with the supercell's settings. These values leave out spin–orbit coupling, which narrows the ground state's gap by 0.22 eV. Unless it is said below, a deep level stays put while those edges move, so its depth changes by that edge's shift.", "The level (0/−1) is shallow: no deeper state of its hole was found by a search that began in PBEsol, and a hydrogen-like model with a calculated band mass of 1.5 free-electron masses binds it by roughly 0.01 eV.", "At a charge of −1, it has 4 O at 2.34 Å, where Bi had 4 O at 2.31 Å.", "These energies put the crystal 8 meV per atom above its competing phases of other formulas, which is within the functional's error, so it is taken as level with them, which narrows the chemical potentials' range or fixes them.", "With the Fermi level at the valence-band top, the formation energy is 5.33 eV at a charge of +1. By these runs that charge is never stable, and in a larger cell the defect may not keep it."], "on_the_method": {"known_error": "Twenty donors' levels were 0.15 eV from measured ones on average, but the seven deeper than 0.1 eV were 0.4 off and the worst 1.4; formation energies were 0.5 eV off for Schottky and Frenkel pairs, nearly all in halides, and a like calculation of neutral oxygen vacancies was 0.8 eV off."}}, "run_times": {"this_property": ["Our DFT code, r²SCAN single point, 2 runs (8 atoms): 7 s (64 k-points) and 7 s (294 k-points) on 4 vCPUs (AMD EPYC).", "Our DFT code, HSE06 single point with band energies (8 atoms, 147 k-points, bands at 1 k-point): 56 s on 16 vCPUs (AMD EPYC).", "Our DFT code, r²SCAN single point with band energies (8 atoms, 128 k-points, bands at 4 k-points): 9 s on 4 vCPUs (AMD EPYC).", "Our DFT code, r²SCAN DFPT permittivity and Born charges with their ground state (8 atoms, 64 k-points): 4.7 min on 4 vCPUs (AMD EPYC).", "Our DFT code, r²SCAN DFPT Γ-point phonons with their ground state (8 atoms, 64 k-points): 21 min on 4 vCPUs (AMD EPYC).", "pydefect, finite-size charge corrections, 7 runs: 2 s each on 4 vCPUs (AMD EPYC), summing to 14 s.", "Its runs, timed or not, include those on the perfect crystal, and any on an element, but not those behind its hull of competing phases."]}}